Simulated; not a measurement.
{"formula": "V2WMn3", "space_group": "P4/mmm", "property": "plasma frequency and Fermi velocity", "method": {"name": "r²SCAN", "program": "The DFT code and BoltzTraP2 26.3.1", "known_error": "In our tests on 28 metals, its plasma frequencies missed the measured ones by 13% in the median and were mostly too high, most of all in the magnets Fe and FeSn, at 1.7 and 2.6 times the measured."}, "notes": ["BoltzTraP2 interpolated the bands from 576 irreducible k-points. The sums over the Fermi surface are at 300 K, without spin–orbit coupling. The plasma frequency is Drude's, unscreened. All electrons are taken to have one mean free path λ, which isn't calculated. Correlations that make electrons heavier are left out.", "These are the figures of the magnetic order that is given, and can change much with that order.", "The remaining notes are on the crystal's structure and ground state.", "r²SCAN can give a metal moments that are too large, or that the real one lacks, and can choose the wrong order.", "r²SCAN's large moments on V made several metals' volumes over 5% too large in our tests."], "structure": {"cell": {"a": 2.959, "c": 9.135}, "sites": [["V", "2g", 0, 0, 0.3351], ["W", "1a", 0, 0, 0], ["Mn", "1d", 0.5, 0.5, 0.5], ["Mn", "2h", 0.5, 0.5, 0.1755]], "relaxed_in": "r²SCAN", "starting_structure": "a calculated one from the Alexandria database"}, "values": {"plasma_frequency_eV": 4.69, "rms_fermi_velocity_1e5_m_per_s": 4.02, "resistivity_times_mean_free_path_1e-16_ohm_m2": 9.81, "lowest_plasma_frequency_eV": 4.31, "highest_plasma_frequency_eV": 4.87, "resistivity_times_mean_free_path_along_best_axis_1e-16_ohm_m2": 9.06, "resistivity_times_mean_free_path_along_worst_axis_1e-16_ohm_m2": 11.8, "spin_polarisation_of_current_percent": 16}, "ground_state": {"method": "r²SCAN", "program": "dft", "energy_above_hull_meV_per_atom": 105, "magnetic_order": "ferrimagnetic"}, "notes_on_the_results": {"notes": ["The plasma frequency is 4.87 eV in the ab plane and 4.31 along c, with a root mean square of 4.69.", "The resistivity times λ is 9.06 × 10⁻¹⁶ Ω m² in the ab plane and 11.8 along c, with a harmonic mean of 9.81.", "The mean plasma frequency is 3.57 eV for the majority spin and 3.05 eV for the minority spin, which add in squares. In these sums the two spins have 0.50 and 0.20 states per eV and atom, with root-mean-square velocities of 3.61 and 4.92 × 10⁵ m/s. With one relaxation time, the current's spin polarisation is 16%, in favour of the majority spin."]}, "run_times": {"this_property": ["r²SCAN single point with band energies (6 atoms, 1,152 k-points, bands at 105 k-points, spin-polarised): 22 s on 4 vCPUs (AMD EPYC).", "r²SCAN single point with band energies, 4 runs (6 atoms, 1,152 k-points, spin-polarised): from 9 s to 14 s (both of those: bands at 320 k-points) on 16 vCPUs (AMD EPYC), summing to 48 s.", "BoltzTraP2, band interpolation and Boltzmann transport, 3 runs (6 atoms, 13 bands): from 7 s (105 irreducible k-points) to 10 s (576 irreducible k-points) on 4 vCPUs (AMD EPYC), summing to 25 s.", "Together these used 16 vCPU-minutes."]}}